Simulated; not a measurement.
{"formula": "Rb3PaNp2S6", "space_group": "C2/m", "property": "relaxed structure and formation energy", "method": {"name": "r²SCAN+rVV10", "program": "dft", "known_error": "On compounds of Pa to Cm in our tests, with or without rVV10, it missed over 50 measured formation enthalpies by 0.07 to 0.08 eV per atom and 147 volumes by 2.2% on average."}, "notes": ["A learned potential took the relaxation's first steps, and DFT finished it. No distortion of lower symmetry was looked for, except any that an order of spins or orbitals brings, so the crystal may be unstable against one.", "The values with spin–orbit coupling rest on a further run, with no atom moved and the spins started along c. All the others leave it out. With Pa to Cm we haven't tested the coupling's effect on the formation energy against measurement, and it can differ much between functionals and between programs.", "The hull is built from a list of measured and predicted phases of these elements, in the same method. Most of those were relaxed by a learned potential and then loosely by DFT, which in a few left the potential's cell as it was.", "In our tests the cohesive energies of Th to Cm missed by up to 1 eV per atom.", "The states at the Fermi level are averaged over about 0.1 eV.", "A label such as Rb1 counts that element's sites, in the structure's order.", "The formation energy is relative to bcc Rb, tetragonal Pa, α-Np and orthorhombic S₈.", "Our list of phases has no other structure of this formula, so none was compared.", "Few compounds of Pa have been made, so a missing competing phase is likelier than usual.", "A partly filled 5f shell has several states in r²SCAN, and a calculation can end in one that is up to 0.1 eV per atom above the lowest, with another gap and another ranking of the magnetic orders.", "The moments on protactinium and neptunium are the spins alone, without the orbital moment, which opposes the spin and is usually as large or larger. The real moments on protactinium and neptunium, and their order, may be quite different, or they may vanish.", "Protactinium and neptunium have no stable isotopes, so this crystal is radioactive.", "r²SCAN puts the filled 5f levels of protactinium and neptunium too high and the empty ones too low, which can close a gap.", "r²SCAN+rVV10 can give a metal moments that are too large, or that the real one lacks, and can choose the wrong order."], "caution": "Some of these results are doubtful; see the notes after them.", "structure": {"cell": {"a": 7.131, "b": 12.353, "c": 8.008, "beta": 107.14}, "sites": [["Rb", "2a", 0, 0, 0], ["Rb", "4g", 0, 0.3316, 0], ["Pa", "2d", 0, 0.5, 0.5], ["Np", "4h", 0, 0.1674, 0.5], ["S", "4i", 0.241, 0, 0.6994], ["S", "8j", 0.2307, 0.3367, 0.6992]], "relaxed_in": "r²SCAN+rVV10", "before_relaxation": {"source": "a calculated one from the Alexandria database", "space_group": "C2/m", "cell": {"a": 7.087, "b": 12.274, "c": 8.085, "beta": 106.99}, "sites": [["Rb", "2a", 0, 0, 0], ["Rb", "4g", 0, 0.3323, 0], ["Pa", "2d", 0, 0.5, 0.5], ["Np", "4h", 0, 0.1666, 0.5], ["S", "4i", 0.2366, 0, 0.6934], ["S", "8j", 0.2283, 0.3361, 0.6931]]}}, "values": {"formation_energy_eV_per_atom": -1.851, "energy_above_hull_meV_per_atom": 18, "cohesive_energy_eV_per_atom": 4.99, "band_gap_eV": 0.0, "states_at_fermi_level_per_eV_per_atom": 0.45, "unenhanced_sommerfeld_coefficient_mJ_per_K2_per_mol_of_atoms": 1.06, "density_g_per_cm3": 5.69, "volume_Å3_per_atom": 28.08, "magnetic_order": "antiferromagnetic", "kind_of_order_is_decided_in_this_method": false, "net_moment_μB_per_formula_unit": 0.0, "formation_energy_with_spin_orbit_eV_per_atom": -1.796, "band_gap_with_spin_orbit_eV": 0.0, "states_at_fermi_level_with_spin_orbit_per_eV_per_atom": 0.42, "dimensions_of_bonding": 3, "is_polar": false, "nearest_neighbours_Å": {"Pa–S": 2.77, "Np–S": 2.83, "Rb–S": 3.29}, "neighbours": {"Rb1": "6 S (4 at 3.29 and 2 at 3.34 Å) [RbS₆ octahedron, angles 76 to 104°]", "Rb2": "6 S (2 at 3.29, 2 at 3.30 and 2 at 3.33 Å) [RbS₆ octahedron, angles 75 to 104°]", "Pa": "6 S (2 at 2.77 and 4 at 2.79 Å) [PaS₆ octahedron]", "Np": "6 S (2 at 2.83, 2 at 2.84 and 2 at 2.86 Å) [NpS₆ octahedron, angles 85 to 94°]", "S1": "1 Pa at 2.77 Å, 2 Np at 2.86 Å and 3 Rb (2 at 3.30 and 1 at 3.34 Å)", "S2": "1 Pa at 2.79 Å, 2 Np at 2.83 and 2.84 Å and 3 Rb (2 at 3.29 and 1 at 3.33 Å)"}, "lowest_mixture_of_other_formulas": [{"formula": "RbNpS2", "space_group": "R-3m", "share_of_atoms": 0.667, "formation_energy_eV_per_atom": -1.922, "structure_is_from": "Alexandria"}, {"formula": "Rb2PaS3", "space_group": "C2/m", "share_of_atoms": 0.25, "formation_energy_eV_per_atom": -1.767, "structure_is_from": "Alexandria"}, {"formula": "PaS", "space_group": "Fm-3m", "share_of_atoms": 0.083, "formation_energy_eV_per_atom": -1.753, "structure_is_by_analogy": true}], "energy_above_that_mixture_meV_per_atom": 18}, "notes_on_the_results": {"notes": ["Through its 6 S, Pa shares edges with 6 Np. Through its 6 S, Np shares edges with 3 Pa and 3 Np. That count leaves out Rb.", "The magnetic order is undecided, since the lowest states are too close to rank with confidence."]}, "run_times": {"relaxation_and_ground_state": ["The learned potential PET-OMat, first guess at the structure, which DFT may not use (12 atoms): 9 s on 4 vCPUs (AMD EPYC).", "r²SCAN+rVV10 single point (12 atoms, 30 k-points, spin-polarised): 4.3 min on 4 vCPUs (Intel Xeon).", "r²SCAN+rVV10 single point, 23 runs (spin-polarised): from 24 s (12 atoms, 100 k-points, light settings) to 15 min (24 atoms, 60 k-points, light settings) on 16 vCPUs, summing to 63 min.", "r²SCAN+rVV10 relaxation, 3 runs (spin-polarised): from 3.8 min (12 atoms, 294 k-points, 6 steps) to 7.6 min (12 atoms, 108 k-points, 6 steps) on 16 vCPUs, summing to 16 min.", "r²SCAN+rVV10 single point with band energies (24 atoms, 147 k-points, bands at 120 k-points, spin-polarised): 5.8 min on 16 vCPUs (Intel Xeon).", "r²SCAN+rVV10 single point with density of states (24 atoms, 30 k-points, 240-point k-mesh for the density of states, spin-polarised): 2.4 min on 16 vCPUs (Intel Xeon).", "r²SCAN+rVV10+SOC single point with density of states (24 atoms, 30 k-points, 240-point k-mesh for the density of states): 34 min on 16 vCPUs (Intel Xeon).", "Together these used 33 vCPU-hours."]}}